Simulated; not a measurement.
{"formula": "SrCa2TeO6", "space_group": "P2_1/c", "property": "relaxed structure and formation energy", "method": {"name": "r²SCAN", "program": "dft", "known_error": "On oxides and halides in our tests, it missed measured formation enthalpies by 0.07 eV per atom and volumes by 1% on average. Its competing phases and elements may have used one too. Put on one zero, their energies agreed within 0.13 meV per atom in nine of ten, but about one magnetic run in fifty ended in another state."}, "notes": ["A learned potential took the relaxation's first steps, and DFT finished it. No distortion of lower symmetry was looked for, except any that an order of spins or orbitals brings, so the crystal may be unstable against one.", "The values with spin–orbit coupling rest on a further run, with no atom moved. All the others leave it out.", "The hull is built from a list of measured and predicted phases of these elements, in the same method. Most of those were relaxed by a learned potential and then loosely by DFT, which in a few left the potential's cell as it was.", "A label such as O1 counts that element's sites, in the structure's order.", "The formation energy is relative to fcc Sr (ferromagnetic in r²SCAN, unlike the real metal; the moments lower that metal by about 8 meV per Sr atom), fcc Ca, trigonal Te and O₂ molecules.", "Our list of phases has no other structure of this formula, so none was compared.", "The gap in r²SCAN is typically 20 to 30% too narrow, by our tests."], "values": {"formation_energy_eV_per_atom": -2.558, "energy_above_hull_meV_per_atom": 61, "cohesive_energy_eV_per_atom": 5.09, "band_gap_eV": 4.06, "gap_is_direct": false, "least_direct_gap_eV": 4.33, "density_g_per_cm3": 4.69, "volume_Å3_per_atom": 13.86, "magnetic_order": "none", "formation_energy_with_spin_orbit_eV_per_atom": -2.551, "band_gap_with_spin_orbit_eV": 4.06, "least_direct_gap_with_spin_orbit_eV": 4.34, "dimensions_of_bonding": 3, "is_polar": false, "nearest_neighbours_Å": {"Te–O": 1.92, "Ca–O": 2.34, "Sr–O": 2.37}, "neighbours": {"Sr": "6 O (2 at 2.37 and 4 at 2.53 Å) [SrO₆ octahedron, angles 78 to 102°]", "Ca": "7 O (6 at 2.34 to 2.61 and 1 at 3.00 Å) [1 more O at 3.36 Å]", "Te": "6 O (2 at 1.92, 2 at 1.94 and 2 at 1.95 Å) [TeO₆ octahedron]", "O1": "1 Te at 1.92 Å, 3 Ca (1 at 2.34, 1 at 2.61 and 1 at 3.00 Å) and 1 Sr at 2.37 Å", "O2": "1 Te at 1.95 Å, 2 Ca at 2.36 and 2.55 Å and 1 Sr at 2.53 Å", "O3": "1 Te at 1.94 Å, 2 Ca at 2.34 and 2.36 Å and 1 Sr at 2.53 Å"}, "shortest_distances_of_other_pairs_Å": {"Sr–Ca": 3.32, "Ca–Ca": 3.83}, "lowest_mixture_of_other_formulas": [{"formula": "Sr2CaTeO6", "space_group": "P2_1/c", "share_of_atoms": 0.5, "formation_energy_eV_per_atom": -2.617, "structure_is_from": "the Materials Project"}, {"formula": "Ca3TeO6", "space_group": "R-3", "share_of_atoms": 0.5, "formation_energy_eV_per_atom": -2.62, "structure_is_by_analogy": true}], "energy_above_that_mixture_meV_per_atom": 61}, "structure": {"cell": {"a": 5.635, "b": 5.996, "c": 9.874, "beta": 123.79}, "sites": [["Sr", "2a", 0, 0, 0], ["Ca", "4e", 0.2191, 0.0453, 0.731], ["Te", "2d", 0.5, 0, 0.5], ["O", "4e", 0.1774, 0.1635, 0.4638], ["O", "4e", 0.2505, 0.7403, 0.4053], ["O", "4e", 0.4102, 0.0897, 0.2875]], "relaxed_in": "r²SCAN", "before_relaxation": {"source": "a calculated one from the Alexandria database", "space_group": "P2_1/c", "cell": {"a": 5.698, "b": 6.05, "c": 10.011, "beta": 123.82}, "sites": [["Sr", "2a", 0, 0, 0], ["Ca", "4e", 0.2188, 0.0424, 0.7291], ["Te", "2d", 0.5, 0, 0.5], ["O", "4e", 0.1774, 0.1634, 0.4656], ["O", "4e", 0.2481, 0.7402, 0.4041], ["O", "4e", 0.409, 0.0922, 0.2875]]}}, "notes_on_the_results": {"notes": ["Through its 6 O, Sr shares faces with 2 Ca, edges with 2 Ca, and corners with 4 Ca and 6 Te. Through its 7 O, Ca shares a face with 1 Sr, edges with 1 Sr, 3 Ca and 3 Te, and corners with 2 Sr, 4 Ca and 1 Te. Through its 6 O, Te shares edges with 6 Ca, and corners with 6 Sr and 2 Ca.", "No moments survive from a start with parallel spins.", "The band gap is indirect, from the zone-boundary point k = (0.5, 0, 0) to Γ. The least direct gap lies at Γ. Here k is in the reciprocal axes of the conventional cell."]}, "run_times": {"relaxation_and_ground_state": ["The learned potential PET-MAD, first guess at the structure, which DFT may not use (20 atoms): 13 s on 4 vCPUs (Intel Xeon).", "r²SCAN single point, 2 runs (20 atoms): 7 s (24 k-points) and 10 s (36 k-points, spin-polarised) on 4 vCPUs (AMD EPYC).", "r²SCAN single point (20 atoms, 140 k-points): 11 s on 16 vCPUs (AMD EPYC).", "r²SCAN relaxation (20 atoms, 36 k-points, 6 steps): 10 s on 16 vCPUs (AMD EPYC).", "r²SCAN single point with band energies, 2 runs (20 atoms, 36 k-points): 10 s (bands at 35 k-points) and 14 s (bands at 97 k-points) on 16 vCPUs (AMD EPYC).", "r²SCAN single point with band energies (20 atoms, 36 k-points, bands at 10 k-points): 10 s on 4 vCPUs (AMD EPYC).", "r²SCAN+SOC single point with band energies (20 atoms, 24 k-points, bands at 13 k-points): 17 s on 16 vCPUs (AMD EPYC).", "Together these used 19 vCPU-minutes."]}}